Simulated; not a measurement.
{"material": "perovskite SrTiO₃, as a (001) film at +2% biaxial strain", "wanted": "its permittivity, soft modes and gap, as a capacitor's dielectric", "series": ["perovskite SrTiO₃, as a (001) film under biaxial strain: the strain changes", "perovskite SrTiO₃, as a (hkl) film at +2% biaxial strain: the film's plane changes", "perovskite ATiO₃, as a (001) film at +2% biaxial strain: A changes", "perovskite SrMO₃, as a (001) film at +2% biaxial strain: M changes"], "method": "Plane-wave PAW DFT in VASP 6.6.1 (a patched build, r10), at 0 K and without spin, in a neutral periodic cell, Sr₄Ti₄O₁₂. It has a cutoff of 600 eV, mostly the GW potentials, a correction for Pulay stress, and 16 k-points, moved a quarter of a step off Γ. The learned potential PET-MAD searched for distortions from 34 shaken starts, in 2 orientations, and PBEsol relaxed its lowest 2 minima and went on from the lowest. Each functional relaxed the atoms and the lattice itself, and went on downhill wherever a vibration at Γ was unstable, alone or with a strain, whose stiffness was taken from the learned potential. So only distortions with this cell's period were tried. The film is a bulk cell with no surfaces, which can stretch and shear out of its plane. Its strain is counted from the stress-free cell's lattice in the same functional, made cubic at its own volume, and is positive in tension. Force constants are by central differences: along all 57 directions in PBEsol, and along the soft and polar ones (10 in r²SCAN+rVV10 and 9 in the LDA) in the others, with PBEsol's between the rest. Optical permittivities and Born charges are by perturbation theory, which VASP doesn't have for meta-GGAs. So each permittivity that is labelled r²SCAN+rVV10 has that functional's structure and forces, but PBEsol's optical part and Born charges on that structure. For fields of 1 MV/cm, the atoms are relaxed at fixed strain under the field's forces on their zero-field Born charges, with the symmetry that the field leaves. Gaps are on a finer mesh through Γ. A hybrid's is for the r²SCAN+rVV10 structure, as PBEsol's gap there plus the hybrid's change from it on a coarse mesh. The dielectric-dependent hybrid is PBE0 with its share of exact exchange set to 1 over PBEsol's mean optical permittivity there.", "definitions": "Permittivities are relative and at fixed strain, for one domain with classical ions at 0 K, and have no part from moving walls, hopping defects or carriers. a, b and c are the conventional axes of the ideal perovskite structure, as this cell deforms them. Where it shears them, values along a, b and c are along the three perpendicular directions that lie nearest to them. A mean is a third of the trace. A numerical range is for every force constant being 0.1 eV/Å² stiffer or softer, and a permittivity is given as over a value where a direction that carries a dipole is too flat to resolve. The permittivity between two fields is the change in electric displacement over the change in field, each applied to the relaxed cell. An axis's soft mode is the lowest transverse vibration that gives at least a tenth of the ions' permittivity along it, or else the one that gives most. Where several give about a tenth, a slight change in the forces can change which that is. Even with no strain, a film's plane can split equal vibrations, and so their share. A negative frequency is an imaginary one. A polar distortion is one that allows a polarisation which the ions on their ideal sites wouldn't, and may be only a dopant's off-centring. Shifts are from the nearest ideal sites, less the anions' mean shift. Their polarisation has no part from the electrons, and includes that of the atoms that move around a dopant or vacancy, which isn't ferroelectricity. Space groups hold within 0.012 Å, and coordinations are Hoppe's effective ones. A cell's framework is the bonds of the cations on Ti's sites, up to 1.3 times each one's mean length. The cell counts as its phase while it keeps most of the ideal framework's bonds, gains few others, and keeps roughly its shape, so it may be tilted, distorted, or rebuilt around a dopant.", "known_errors": ["Against measurements, where the first method is judged by marks that were set beforehand. In these checks alone, a cell with any polar distortion counts as having a 1/ε of 0, since none of the measured crystals is ferroelectric.", "1/ε of titanates and KTaO₃ at room temperature, in r²SCAN+rVV10, PBEsol and the LDA: 5 values are off by a mean 46%, 61% and 32%, or with signs −43%, −61% and −12% (mark 20%). That misses. Scored again afterwards, with each polar cell's own permittivity: 5 values are off by a mean 36%, 42% and 32%, or with signs −33%, −41% and −12%.", "1/ε of rutile, titanates and BaZrO₃ under 50 K, in r²SCAN+rVV10, PBEsol and the LDA: 6 values are off by a mean 32%, 49% and 31%, or with signs −27%, −49% and −2.7% (mark 20%). That misses.", "1/ε between undoped oxides or their axes, in r²SCAN+rVV10, PBEsol and the LDA: 20 changes are off by 23%, 24% and 26% of their mean size (mark 50%); the sign is right in 20, 20 and 20 of 20 (mark 80%). That passes. Scored again afterwards, with each polar cell's own permittivity: 20 changes are off by 24%, 26% and 26% of their mean size; the sign is right in 20, 19 and 20 of 20.", "Whether a crystal, alloy or strained film is ferroelectric when cold, in r²SCAN+rVV10, PBEsol and the LDA: it's right in 17, 15 and 17 of 19 (mark 80%). That passes.", "Anatase's soft mode under strain, with no measurement on strained rutile, in r²SCAN+rVV10, PBEsol and the LDA: 3 changes are off by 113%, 121% and 62% of their mean size (mark 50%); the sign is right in 3, 3 and 3 of 3 (mark 100%). That misses.", "SrTiO₃'s permittivity between ±1 MV/cm at room temperature, from a fit that is probably extrapolated, and which of two directions in rutile a field lowers more, in r²SCAN+rVV10, PBEsol and the LDA: 1 value is off by 39%, 54% and 17%, or with signs 39%, 54% and 17% (mark 30%); the sign is right in 1, 1 and 1 of 1 (mark 100%). That misses.", "Undoped oxides' soft modes at room temperature, in r²SCAN+rVV10, PBEsol and the LDA: 11 values are off by a mean 17%, 27% and 15%, or with signs −14%, −27% and −9% (mark 15%). That misses.", "Lattice constants from rutile to RuO₂, IrO₂ and SnO₂, in r²SCAN+rVV10, PBEsol and the LDA: 6 changes are off by 10%, 17% and 16% of their mean size (mark 20%); the sign is right in 6, 6 and 6 of 6 (mark 100%). That passes.", "Undoped oxides' lattice constants at room temperature, in r²SCAN+rVV10, PBEsol and the LDA: 12 values are off by a mean 0.2%, 0.3% and 1.2%, or with signs −0.2%, −0.3% and −1.2% (mark 0.5%). That passes.", "Undoped oxides' optical permittivity, which for the first method is PBEsol's on its structure, in r²SCAN+rVV10, PBEsol and the LDA: 7 values are off by a mean 15%, 16% and 15%, or with signs 15%, 16% and 15% (mark 10%). That misses.", "Undoped oxides' gaps, mostly optical ones, in HSE06, the dielectric-dependent hybrid, r²SCAN+rVV10, PBEsol and the LDA: 18 values are off by a mean 8%, 6%, 29%, 42% and 40%, or with signs −2.6%, 3.0%, −29%, −42% and −40% (mark 10%); 11 changes are off by 38%, 20%, 38%, 48% and 43% of their mean size (mark 50%); the sign is right in 10, 11, 10, 9 and 10 of 11 (mark 80%). That passes.", "Undoped SrTiO₃ is slightly ferroelectric here in r²SCAN+rVV10 and PBEsol, but not in the LDA, so a change that undoes this can raise its permittivity. The real crystal isn't polar even when cold, because of its ions' quantum motion, which is left out here.", "A ferroelectric cell's permittivity is that of one frozen domain. So a dopant or strain that makes it more polar can lower it here, and yet raise it at room temperature, by bringing the Curie point nearer. No such permittivity has a check against measurements.", "A finer k-mesh moved a soft mode's force constant by up to 0.1 eV/Å² in rutile, anatase and SrTiO₃, which is about 3% of a permittivity of 100, and 30% of one of 1,000. Equivalent axes can differ by as much. Four cases were repeated whole on finer meshes, which moved their gaps by under 1%.", "In the first 63 repeats in Quantum ESPRESSO, with other potentials, PBEsol's 1/ε differed by a median 3%. Soft crystals differed more: KTaO₃'s permittivity was about 330 here and 2,500 there, and BaO's 109 and 75.", "The learned potential slightly favours polar forms. Of the first 135 cells that were searched again from another seed, two ended lower, by 1 and 4 meV per formula unit. "], "doubts": ["Some of these results are doubtful; see the notes after them."], "static_permittivity_normal_to_the_film": {"r²SCAN+rVV10": 96.6, "PBEsol": 106, "LDA": 90.0}, "static_permittivity_along_a_b_c": {"r²SCAN+rVV10": [67.2, 67.2, 96.6], "PBEsol": [64.0, 64.0, 106], "LDA": [83.1, 83.1, 90.0]}, "mean_static_permittivity": {"r²SCAN+rVV10": 77.0, "PBEsol": 77.9, "LDA": 85.4}, "principal_static_permittivities": {"r²SCAN+rVV10": [42.2, 92.2, 96.6], "PBEsol": [40.8, 87.3, 106], "LDA": [52.3, 90.0, 114]}, "optical_permittivity_along_a_b_c": {"PBEsol on the r²SCAN+rVV10 structure": [5.69, 5.69, 6.1], "PBEsol": [5.65, 5.65, 6.05], "LDA": [5.83, 5.83, 6.17]}, "normal to the film": {"static_permittivity's_numerical_range": {"r²SCAN+rVV10": [92.5, 102], "PBEsol": [98.9, 118], "LDA": [85.6, 96.3]}, "permittivity_between_fields_of_±1_MV_per_cm": {"r²SCAN+rVV10": 90.6, "PBEsol": 98.7, "LDA": 86.1}, "polarisation_gained_in_each_field_uC_per_cm2": {"r²SCAN+rVV10": [7.93, 7.93], "PBEsol": [8.65, 8.65], "LDA": [7.53, 7.53]}, "energy_stored_in_each_field_J_per_cm3": {"r²SCAN+rVV10": [3.81, 3.81], "PBEsol": [4.17, 4.17], "LDA": [3.66, 3.66]}}, "soft_mode_along_a_b_c_per_cm": {"r²SCAN+rVV10": [51, 51, 145], "PBEsol": [54, 54, 63], "LDA": [47, 47, 73]}, "its_share_of_the_ions'_permittivity": {"r²SCAN+rVV10": [0.24, 0.24, 0.49], "PBEsol": [0.27, 0.27, 0.16], "LDA": [0.32, 0.32, 0.14]}, "the_cell's_lowest_and_highest_optical_vibration_per_cm": {"PBEsol": [54, 807]}, "gap_eV": {"r²SCAN+rVV10": 2.64, "PBEsol": 2.3, "LDA": 2.22, "HSE06": 3.78, "dielectric-dependent hybrid": 3.81}, "dielectric-dependent_hybrid's_share_of_exact_exchange": 0.172, "space_group": {"r²SCAN+rVV10": "Ima2, with a polar distortion", "PBEsol": "Ima2, with a polar distortion", "LDA": "Ima2, with a polar distortion"}, "a_b_c_A": {"r²SCAN+rVV10": [3.975, 3.975, 3.842], "PBEsol": [3.971, 3.971, 3.831], "LDA": [3.931, 3.931, 3.798]}, "angles_deg": {"r²SCAN+rVV10": [90.0, 90.0, 90.0], "PBEsol": [90.0, 90.0, 90.0], "LDA": [90.0, 90.0, 90.0]}, "volume_per_formula_unit_A3": {"r²SCAN+rVV10": 60.72, "PBEsol": 60.4, "LDA": 58.68}, "mean_polar_shift_of_Ti_along_a_b_c_A": {"r²SCAN+rVV10": [-0.115, 0.115, 0.0], "PBEsol": [-0.122, 0.122, 0.0], "LDA": [-0.102, 0.103, 0.0]}, "polarisation_of_the_ions'_shifts_by_formal_charges_uC_per_cm2": {"r²SCAN+rVV10": 24.1, "PBEsol": 26.2, "LDA": 22.6}, "mean_angle_at_the_anions_that_join_octahedra_deg": {"r²SCAN+rVV10": 169.4, "PBEsol": 167.8, "LDA": 168.0}, "as_a_film": {"normal_along_a_b_c": [0.0, 0.0, 1.0], "mean_stress_in_the_plane_GPa": {"r²SCAN+rVV10": 4.4, "PBEsol": 3.9, "LDA": 4.9}, "energy_over_the_stress-free_cell_meV_per_formula_unit": {"r²SCAN+rVV10": 34.2, "PBEsol": 29.1, "LDA": 38.0}}, "what_explains_them_in_r²SCAN+rVV10": {"by_element": {"Sr": {"mean_bond_A": 2.751, "shortest_bond_A": 2.639, "coordination": 11.2, "largest_shift_A": 0.13, "mean_PBEsol_born_charge_along_a_b_c_e": [2.58, 2.58, 2.51]}, "Ti": {"mean_bond_A": 1.942, "shortest_bond_A": 1.873, "coordination": 5.5, "largest_shift_A": 0.16, "mean_PBEsol_born_charge_along_a_b_c_e": [6.17, 6.17, 7.09]}, "O": {"largest_shift_A": 0.17, "mean_PBEsol_born_charge_along_a_b_c_e": [-2.92, -2.92, -3.2]}}, "framework's_bonds": {"ideal": 24, "lost": 0, "new": 0}, "valence_edge": {"over_the_mean_potential_at_the_oxygen_cores_eV": 122.14, "elements'_shares": {"O": 0.98}}, "conduction_edge": {"over_the_mean_potential_at_the_oxygen_cores_eV": 124.79, "elements'_shares": {"Ti": 0.92, "O": 0.05}}}, "changes": {"from": "perovskite SrTiO₃, as a (001) film at 0% biaxial strain", "1000 over the static permittivity normal to the film": {"r²SCAN+rVV10": 8.7, "PBEsol": 5.9, "LDA": 9.4, "methods_agree_on_the_sign": "yes"}, "1000 over the mean static permittivity": {"r²SCAN+rVV10": 10.9, "PBEsol": 8.8, "LDA": 11.2, "methods_agree_on_the_sign": "yes"}, "the permittivity between fields of ±1 MV/cm normal to the film": {"r²SCAN+rVV10": -156.4, "PBEsol": -159.3, "LDA": -160.9, "methods_agree_on_the_sign": "yes"}, "the gap, in eV": {"r²SCAN+rVV10": 0.24, "PBEsol": 0.18, "LDA": 0.26, "HSE06": 0.27, "dielectric-dependent hybrid": 0.37, "methods_agree_on_the_sign": "yes"}}, "r²SCAN+rVV10_structure": {"cell_A": [[3.975, 0.0, 3.842], [-3.975, 0.0, 3.842], [0.0, -7.951, 0.0]], "fractional_positions": {"Sr": "0.9944 0.0056 0.4927; 0.9928 0.0072 0.9943; 0.4928 0.5072 0.4943; 0.4944 0.5056 0.9927", "Ti": "0.9908 0.5092 0.7408; 0.9908 0.5092 0.2408; 0.4908 0.0092 0.7408; 0.4908 0.0092 0.2408", "O": "0.9880 0.4824 0.5060; 0.0176 0.5120 0.0060; 0.2415 0.2296 0.7528; 0.5176 0.0120 0.5060; 0.2704 0.2585 0.2528; 0.4880 0.9824 0.0060; 0.2715 0.7285 0.7419; 0.2423 0.7577 0.2719; 0.7423 0.2577 0.7719; 0.7704 0.7585 0.7528; 0.7715 0.2285 0.2419; 0.7415 0.7296 0.2528"}}, "notes_on_the_results": {"doubts": ["In r²SCAN+rVV10, PBEsol and the LDA the cell is polar, so its permittivity may be a frozen ferroelectric's, and far from that at room temperature."]}, "run_times": ["a search with the learned potential PET-MAD, 2 runs (20 atoms): 102 to 157 s each on 16 vCPUs (AMD EPYC).", "PBEsol relaxation in VASP, 5 runs (20 atoms): 125 to 316 s each on 16 vCPUs (AMD EPYC).", "PBEsol forces on displaced atoms in VASP, 5 runs (20 atoms): 530 to 1,289 s each on 16 vCPUs (AMD EPYC, Intel Xeon).", "r²SCAN+rVV10 relaxation in VASP, 3 runs (20 atoms): 293 to 1,237 s each on 16 vCPUs (AMD EPYC).", "PBEsol permittivity and Born charges by perturbation theory in VASP, 3 runs (20 atoms): 914 to 1,308 s each on 16 vCPUs (AMD EPYC, Intel Xeon).", "r²SCAN+rVV10 forces on displaced atoms in VASP, 6 runs (20 atoms): 544 to 913 s each on 16 vCPUs (AMD EPYC).", "r²SCAN+rVV10 relaxation under constant forces in VASP (20 atoms): 753 s on 16 vCPUs (AMD EPYC).", "r²SCAN+rVV10 levels on a fine mesh in VASP (20 atoms): 324 s on 16 vCPUs (AMD EPYC).", "PBEsol relaxation under constant forces in VASP (20 atoms): 223 s on 16 vCPUs (AMD EPYC).", "PBEsol levels on a fine mesh in VASP, 3 runs (20 atoms): 174 to 390 s each on 16 vCPUs (AMD EPYC).", "LDA relaxation in VASP, 2 runs (20 atoms): 229 to 856 s each on 16 vCPUs (AMD EPYC, Intel Xeon).", "LDA forces on displaced atoms in VASP, 3 runs (20 atoms): 135 to 331 s each on 16 vCPUs (AMD EPYC, Intel Xeon).", "LDA permittivity and Born charges by perturbation theory in VASP (20 atoms): 734 s on 16 vCPUs (AMD EPYC).", "LDA relaxation under constant forces in VASP (20 atoms): 164 s on 16 vCPUs (AMD EPYC).", "LDA levels on a fine mesh in VASP (20 atoms): 175 s on 16 vCPUs (AMD EPYC).", "HSE06 single point in VASP, 2 runs (20 atoms): 304 to 371 s each on 32 vCPUs (AMD EPYC, Intel Xeon).", "dielectric-dependent hybrid single point in VASP (20 atoms): 447 s on 32 vCPUs (AMD EPYC)."]}